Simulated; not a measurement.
{"formula": "MgZrMn2Ge2", "space_group": "P4mm", "property": "Bader charges", "method": {"name": "r²SCAN, with Bader's analysis of the density", "program": "our DFT code", "known_error": "In our tests on over 100 crystals, our DFT code's and VASP's mean charges of an element differed by 0.01 e in the median, and by about 0.3 e at most, in perchlorates, where our DFT code's match a calculation with all the electrons."}, "notes": ["A Bader charge is not an oxidation state: in a salt it's usually smaller, and in an alloy it also counts how the atoms share the space.", "Our own script averages the atoms' charges, and gives any maximum of the density on a bond between two like atoms of a non-metal or metalloid to those atoms.", "Electrons between the atoms, as in an electride, count as an atom's unless the density has a maximum there.", "The remaining notes are on the crystal's structure and ground state.", "r²SCAN can give a metal moments that are too large, or that the real one lacks, and can choose the wrong order.", "r²SCAN's large moments on Mn made several metals' volumes over 5% too large in our tests."], "values": {"mean_charges_e": {"Mg": 1.59, "Zr": 1.41, "Mn": 0.23, "Ge": -1.74}, "mean_basin_volumes_Å3": {"Mg": 6.2, "Zr": 16.1, "Mn": 14.0, "Ge": 26.7}}, "structure": {"cell": {"a": 3.905, "c": 6.804}, "sites": [["Mg", "1a", 0, 0, 0], ["Zr", "1b", 0.5, 0.5, 0.3183], ["Mn", "2c", 0.5, 0, 0.6623], ["Ge", "1a", 0, 0, 0.4058], ["Ge", "1b", 0.5, 0.5, 0.9104]], "relaxed_in": "r²SCAN", "starting_structure": "a calculated one from the Open Quantum Materials Database"}, "ground_state": {"method": "r²SCAN", "program": "our DFT code", "energy_above_hull_meV_per_atom": 70, "magnetic_order": "antiferromagnetic"}, "run_times": {"this_property": ["Our DFT code, r²SCAN single point with Bader charges (12 atoms, 486 k-points, spin-polarised): 32 s on 16 vCPUs (AMD EPYC)."]}}